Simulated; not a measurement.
{"formula": "BaAg2PdF6", "space_group": "C2/m", "property": "doping limits", "method": {"name": "r²SCAN supercells of the charged native defects, at one k-point, corrected for their size, and set against HSE06's band edges", "program": "VASP 6.6.1, with our DFT code for the band edges and the permittivity, and pydefect 0.10.1 for the correction", "known_error": "Where two crystals' limits differed by 0.75 eV or more, the one with the lower value had reached the higher measured carrier density in 26 of 26 p-type pairs, mostly against three oxides, and 36 of 47 n-type ones, and in wide gaps the limits can be too hopeful by 0.7 eV or more."}, "notes": ["The limits are from vacancies of Ag, Ba, Pd and F; the vacancy of a whole PdF₄ ion; interstitial Ag, Ba, Pd and F; the antisites F on Ag, F on Ba, F on Pd, Ag on F, Ba on F, Ba on Ag, Pd on F, Pd on Ag, Ag on Ba and Ag on Pd. Net charges are in brackets, with any spin. With its electrons paired, each is taken at its usual charges, or, if it has none, at growing charges of both signs, up to one that is too great for it, and beyond 4 only as far as its ions' full charges lead. Unpaired electrons are tried where one of those states has a level for them. A listed state needn't be the defect's stable one anywhere in the gap, and at a high charge may include carriers that the host traps beside it. No molecular ion was calculated as an interstitial. The supercell has 60 atoms, and its images lie 9.9 Å apart. There, at one mean-value k-point, away from Γ, VASP relaxed 105 defect structures with PBEsol, and then, with r²SCAN, each defect's best at each charge that it held. A relaxation stops, often at its first step in the second functional, once it is predicted to gain under 4 meV more in the first or 8 meV in the second, and that gain is counted. One that runs out of steps may have up to 50 meV left. The size correction (after Kumagai and Oba) uses a static permittivity of 6.7 to 9.4 by axis.", "A limit is the Fermi level at which the first of these native defects costs nothing, and says nothing of whether a dopant dissolves or is shallow. The growth may be as rich in F as the element is at 0 K, and isn't limited by the hot gas.", "The remaining notes are on the crystal's structure and ground state.", "r²SCAN puts Cu's and Ag's filled d levels too high, so such a compound's gap is typically 1 to 2 eV too narrow, and can close."], "structure": {"cell": {"a": 9.145, "b": 5.772, "c": 6.689, "beta": 114.13}, "sites": [["Ag", "4i", 0.213, 0, 0.6998], ["Ba", "2a", 0, 0, 0], ["Pd", "2d", 0, 0.5, 0.5], ["F", "4e", 0.25, 0.25, 0], ["F", "8j", 0.0815, 0.2552, 0.3659]], "relaxed_in": "r²SCAN", "starting_structure": "a calculated one from the Alexandria database"}, "values": {"host_band_gap_eV": 3.29, "p_type_limit_above_valence_band_eV": null, "n_type_limit_below_conduction_band_eV": null, "growth_for_these_limits": "the best for each doping", "are_only_lower_bounds": true}, "ground_state": {"method": "r²SCAN", "program": "our DFT code", "energy_above_hull_meV_per_atom": 66, "magnetic_order": "none"}, "notes_on_the_results": {"notes": ["Aligned by the mean electrostatic potential, HSE06's valence-band top lies 0.98 eV below r²SCAN's, and its conduction-band bottom 0.90 eV above r²SCAN's, whose gap is 1.41 eV with the supercell's settings. In compounds of Pd, HSE06's gap may err either way, and the limits with it, which we haven't checked. The chemical potentials are bounded by the crystal's competing phases, calculated in our DFT code with r²SCAN at 0 K. Any lower form of its own formula is ignored. These energies put the crystal 66 meV per atom above its competing phases of other formulas, so it is taken as level with them, which narrows the chemical potentials' range or fixes them. No growth is in equilibrium with so unstable a crystal. Its own atoms' chemical potentials are on average 0.07 eV higher than those that are used, and one element's may be many times that, which could shift a limit either way.", "p-type limit: not settled, since the whole cell rearranged around F on Pd (+) and Ba on F (3+), which might pin first. The structures that did settle put it at 0.44 eV or more, counted from the valence-band top into the gap. With the Fermi level at that value, the F vacancy (+) costs nothing. This is with chemical potentials, counted from the elements at 0 K, of −0.33 eV for Ag, −8.58 eV for Ba, −0.40 eV for Pd and −1.99 eV for F, in equilibrium with solid AgF from our own calculations, solid Ag₂PdF₄ (structure by analogy), solid Ba₂PdF₆ from the Materials Project and solid BaPdF₆ (structure by analogy). The limit depends on how stable solid AgF, solid Ag₂PdF₄ and solid BaPdF₆ really are, for which only a predicted structure was used.", "In that growth, with the Fermi level at the valence-band top, the formation energies, in the order in which the donors would pin it, are −0.44 eV for the F vacancy (+), −0.34 eV for interstitial Ag (+), −0.25 eV for Pd on Ag (+), −0.16 eV for interstitial Pd (2+), −0.03 eV for Ag on F (2+), 1.05 eV for Pd on F (3+), 0.74 eV for the PdF₄ vacancy (2+), 0.41 eV for Ba on Ag (+), 0.89 eV for Pd on F (2+, spin 1/2), 1.31 eV for interstitial Ba (2+), 0.88 eV for interstitial Pd (+, spin 1/2), 1.15 eV for Ag on F (+, spin 1/2), 1.90 eV for Pd on F (+) and 2.57 eV for interstitial Ba (+, spin 1/2). Where a defect costs more at a greater charge, by these energies it never takes that charge with the Fermi level in the gap. For Ba on F (+) there is only a rough estimate from PBEsol, by which it would pin the Fermi level later. Around the F vacancy (+), its 2 nearest Ag (at first 2.38 Å away) move about 0.15 Å outwards, its 2 nearest Ba (at first 2.70 Å away) move about 0.15 Å outwards, and its 2 nearest F (at first 2.89 Å away) move about 0.45 Å inwards.", "n-type limit: not settled, since the whole cell rearranged around F on Pd (−), which might pin first. The structures that did settle put it at 1.82 eV or more, counted from the conduction-band bottom into the gap. With the Fermi level at that value, the Ag vacancy (−) costs nothing. This is with chemical potentials, counted from the elements at 0 K, of −0.31 eV for Ag, −8.54 eV for Ba, −0.36 eV for Pd and −2.01 eV for F, in equilibrium with solid AgF from our own calculations, solid Ag₂PdF₄ (structure by analogy), solid Ba₂PdF₆ from the Materials Project and solid Ag₅F₄ from our own calculations. The limit depends on how stable solid AgF and solid Ag₅F₄ really are, for which only a predicted structure was used.", "In that growth, with the Fermi level at the conduction-band bottom, the formation energies, in the order in which the acceptors would pin it, are −1.82 eV for the Ag vacancy (−), −1.78 eV for Ag on Ba (−), −1.76 eV for Ag on Pd (−), −1.74 eV for interstitial F (−), −3.00 eV for F on Ag (2−), −1.44 eV for the Ba vacancy (−, spin 1/2), −2.87 eV for the Ba vacancy (2−), −2.65 eV for the Pd vacancy (2−), −2.56 eV for F on Ba (2−, spin 1/2), −1.17 eV for the Pd vacancy (−, spin 1/2), −1.12 eV for F on Ba (−, spin 1), −2.07 eV for F on Pd (2−, spin 1/2), −3.06 eV for F on Pd (3−), 1.77 eV for Pd on F (2−, spin 1/2) and 2.49 eV for Pd on F (−, spin 1). For the F vacancy (−), F on Ag (4−), F on Ba (3−), a lower form of F on Pd (3−), Ag on F (2−), Ag on F (4−), Ba on F (−), Ba on F (3−), a lower form of Pd on F (−, spin 1) and Pd on F (3−) there is only a rough estimate from PBEsol, by which each would pin the Fermi level later. Around the Ag vacancy (−), its 6 nearest F (at first 2.38 to 2.53 Å away) move by up to 0.3 Å outwards.", "The PdF₄ vacancy (3+), interstitial F (+), F on Ag (2+), F on Ba (+), F on Pd (3+), Ag on F (4+) and Ag on F (3+) are left out, since each doesn't hold that charge here, and takes electrons from the valence band or from distant atoms. Whether a defect holds a charge was tested only in PBEsol or r²SCAN, so a state that is left out might be held with the Fermi level between r²SCAN's band edge and HSE06's. Pd on Ba wasn't calculated, being neutral at the ions' usual charges. But such an added ion may take another charge, so a limit may be too hopeful. One of the runs for each of F on Ba (3−) and Ba on F (3−) gave no usable energy, so a cheaper form may have been missed."]}, "run_times": {"this_property": ["Our DFT code, r²SCAN single point (10 atoms, 60 k-points): 12 s on 4 vCPUs (Intel Xeon).", "Our DFT code, HSE06 single point with band energies (10 atoms, 60 k-points, bands at 3 k-points): 2.1 min on 16 vCPUs (Intel Xeon).", "Our DFT code, r²SCAN single point with band energies (10 atoms, 144 k-points, bands at 4 k-points): 13 s on 4 vCPUs (Intel Xeon).", "Our DFT code, r²SCAN DFPT Γ-point phonons, permittivity and Born charges with their ground state (10 atoms, 96 k-points, further k-points of its own for the field's response): 77 s on 16 vCPUs (Intel Xeon).", "pydefect, finite-size charge corrections, 134 runs: 1 to 3 s each on 4 vCPUs, summing to 5.0 min.", "Its runs, timed or not, include those on the perfect crystal, and any on an element, but not those behind its hull of competing phases."]}}